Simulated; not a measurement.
{"formula": "La3Ru4Sn13", "space_group": "Pm-3n", "property": "electric field gradients and quadrupole couplings", "method": {"name": "r²SCAN", "program": "dft", "known_error": "In our tests on 74 crystals, 83 quadrupole couplings of various elements lay typically 10% from the measured ones, and within 25% four times in five, though small ones can be far off."}, "notes": ["The gradients are for atoms at rest. Vzz is the tensor's principal value of largest size. A coupling is the size of eQVzz/h, for the isotope's tabulated quadrupole moment Q (Stone, IAEA, INDC(NDS)-0833, 2021). A site's number counts its element's sites in the structure's order.", "Spin–orbit coupling is left out, which can move the gradients at and beside Sn. In our tests it moved some heavy elements' by next to nothing, and Bi's in Bi₂Se₃ by over half."], "caution": "Some of these results are doubtful; see the notes after them.", "values": {"sites": {"La": {"Vzz_1e21_V_per_m2": 12.2, "asymmetry": 0.0, "Vzz_axis": "along ⟨100⟩", "isotope": "139La", "quadrupole_coupling_size_MHz": 60.7, "highest_NQR_line_MHz": 13.0}, "Ru": {"Vzz_1e21_V_per_m2": 2.59, "asymmetry": 0.0, "isotope": "101Ru", "quadrupole_coupling_size_MHz": 28.9, "highest_NQR_line_MHz": 8.66}, "Sn1": {"Vzz_1e21_V_per_m2": 0.0}, "Sn2": {"Vzz_1e21_V_per_m2": 28.0, "asymmetry": 0.71}}}, "structure": {"cell": {"a": 9.832}, "sites": [["La", "6c", 0.25, 0, 0.5], ["Ru", "8e", 0.25, 0.25, 0.25], ["Sn", "2a", 0, 0, 0], ["Sn", "24k", 0, 0.1546, 0.2987]], "relaxed_in": "r²SCAN", "starting_structure": "a calculated one from the Materials Project"}, "ground_state": {"method": "r²SCAN", "program": "dft", "energy_above_hull_meV_per_atom": 0, "magnetic_order": "none"}, "notes_on_the_results": {"notes": ["Among the atoms of La, Vzz lies along 3 different directions.", "At Ru and Sn2, a coarser mesh of k-points may change the gradient by up to a quarter, or by 0.04 × 10²¹ V/m² where it is small."]}, "run_times": {"this_property": ["r²SCAN single point with electric field gradients, 2 runs (40 atoms): 23 s (54 k-points) and 27 s (108 k-points) on 16 vCPUs (AMD EPYC)."]}}